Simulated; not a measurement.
{"property": "capture of carriers at a defect's level", "host": "α-Al₂O₃", "formula": "Al2O3", "space_group": "R-3c", "defect": "an interstitial Ru", "symbol": "Ru_i", "level": "(-1/-2)", "series": ["Capture at the levels of Ru_i in α-Al₂O₃", "Capture at the (-1/-2) level of Ru_i in α-Al₂O₃, alone and with a neighbouring defect", "Capture at the (-1/-2) level of interstitials in α-Al₂O₃", "Capture at the (-1/-2) level of interstitial Ru, in several hosts"], "method": "Every value is calculated by DFT, and not measured, in our plane-wave PAW DFT code. Each is under its method's name: the screened hybrid HSE06; DD-r²SCAN, which is r²SCAN with a share of 1/ε∞ = 0.322 of unscreened exact exchange; the middle-range hybrid HISS; or plain r²SCAN, whose gap is too narrow. The cell has 190 sites, on r²SCAN's lattice, with one mean-value k-point and smooth cutoffs centred on 510 eV (HSE06 and HISS) and 540 eV (DD-r²SCAN and r²SCAN). Each charge's start came from a search of many sites, shapes and spins in r²SCAN and HSE06. HSE06 relaxed those starts. To find two states that a downhill path joins, one charge's structure is then given the other charge and relaxed. Each method relaxed both states at those spins, and followed each along the line through the minima, with closed shells kept unpolarised. Lower electronic states were searched for at both minima's structures, and not at the other points. The points take a looser SCF tolerance than the default, which moved a test's energy by under 0.2 meV. Where the carrier leaves its orbital on the defect, the difference of the two curves is extended as a straight line. Levels have Kumagai and Oba's correction (Phys. Rev. B 89, 195205), and count from that method's own band edges. The ions beyond the cell are added, as a second vibration that a point charge displaces, to the relaxation energies, Huang–Rhys factors, light, barriers and cross-sections. Cross-sections follow Alkauskas, Yan and Van de Walle (Phys. Rev. B 90, 075202), on each method's anharmonic curves. All take HSE06's electron–phonon coupling with the bands within 26 meV of the edge, uncorrected for the cell's charge, and a point charge's Sommerfeld factor at HSE06's harmonic mean mass. That analysis is by our own code. There is no spin–orbit coupling, dispersion term, vibrational entropy or narrowing of the gap by vibrations.", "lab_check": {"result": "This kind missed most of the marks that were set before it was compared with measurements. Only its levels passed. The figures are HSE06's, mostly for Si, Ge and GaN, and no gate oxide or silicon nitride was checked.", "levels": "Passed in HSE06 and DD-r²SCAN, and missed in the other two. 55 of 57 were found, and missed by 0.13 eV on average (10% of the gap), and by up to 0.67. DD-r²SCAN's missed by 0.13, HISS's by 0.18 and r²SCAN's by 0.28. Differences within a host missed by 0.14 eV, which is 90% of their mean size, though those over 0.2 eV had the right sign in 93% of pairs. The only three in oxides (Ga₂O₃ and ZnO) were all about 0.4 eV too shallow (34 to 71% of their depth). HSE06's gaps of GaN and AlN are 8% too narrow, and the other hybrids' 5 to 16% too wide. Oxides' gaps may be further off.", "relaxation_energies": "Missed. 20 were too large by 0.17 eV on average (53% of the measured mean), as an offset and not a factor, and the other hybrids' were larger still. In GaN about 0.07 eV of that comes from how the measured ones are defined. Changes within a host were good to 28%, and those over 0.1 eV had the right sign in 96% of pairs. Ten phonon energies were 37% too low, largely as they leave out the ions beyond the cell.", "light": "Missed. All 16 energies were too low, by 0.45 eV on average (17%; DD-r²SCAN's missed by 12% and HISS's by 11%) and by up to 1.3 in ZnO, though changes over 0.2 eV within a host all had the right sign. Ten widths in GaN were within 11% on average, but their order was unreliable.", "cross_sections": "Missed badly. 30 of 44 got a value. The 16 that release under three times their relaxation energy were off by a median factor of 10, and by up to 10⁵. The other 14 were off by a median factor of about 6,000, and by up to 10¹⁰ or more, nearly all too low, as were all 7 at attractive centres.", "barriers": "Missed. The cross-sections' own had a value for only 11, which missed by 0.02 eV on average, or as much as their size. Of the 16 classical barriers on the curves, 8 were under 0.1 eV, and the rest were 0.12 to 2.3 eV. So a high barrier or a small cross-section here doesn't show that the real capture is slow."}, "known_error": "A random sample, of 69 levels of 25 defects, was repeated in HSE06 in a cell about twice as large, at one k-point. In gaps over 2 eV the levels moved by 0.3% of the gap on average, the relaxation energies by 1.5% of their mean and the barriers by 5% of theirs. In narrower gaps those were 1.3%, 7% and 27%, the last mostly in a few cases. Cross-sections typically moved under twofold, but at worst by over 10⁵ (in Ge). By the later, fuller set of those repeats, about one in nine distances between the minima, and one in seven Huang–Rhys factors, moved by 10% or more. Searching 26 crossings in all coordinates changed their barriers by about 20% of their mean, and lowered 5 by over 0.1 eV. In a small cell, VASP's HSE06 repeated 172 sums of the two relaxation energies to 0.3% of their mean in the wider gaps, and to 0.5% in the narrower. In one more it ended in another electronic state, and was 55% higher. A barrier that rests on an extended curve is rough. Searching 47 defects again, with three times the random moves, found a state that was over 0.1 eV lower at 5 of their 154 stable charges (3%), all in oxides.", "definitions": "Q is the mass-weighted distance along the straight line from the higher charge's minimum (x = 0) to the lower's (x = 1). A charge's relaxation energy is its energy at the other's structure above its own minimum. Its phonon energy is from the cell's curvature along Q about that minimum, and its Huang–Rhys factor counts the phonons in its relaxation. A barrier on the curves is the least classical energy at which the two states meet, with the carrier at its band's edge. Tunnelling or a crossing off the line can make a real activation energy far lower, and a repulsive centre's field adds to it. Marcus's is (released − λ)²/4λ, for the mean relaxation energy λ, where the two are within twofold. A capture is inverted if it releases more than the final charge's relaxation energy. Light's energies are vertical ones, between the level and that band's edge. They're given where they lie in the gap and both charges keep the carrier on the defect, and don't show that it glows. A width is at half height, for a Gaussian. It takes one vibration along the line for all those in the cell, and so is narrower than they would give wherever soft and stiff ones both take part. A cross-section is for direct capture by many phonons alone, into one final structure, and is the coefficient over √(3kT/m), with the density-of-states mass. It leaves out capture through excited or hydrogen-like states, other vibrations, Auger capture and light, so a real one can be far larger. The carrier is taken to be in its band, though many oxides trap holes by themselves. A host's atom between the sites, with an empty site beside it, has sometimes just swung aside by about 1 Å, with its bonds whole. A small v is a vacancy.", "notes_with_values_in_HSE06_unless_they_name_another_method": ["Some of these results are doubtful; see the notes after them."], "band_gap_eV": {"HSE06": 8.11, "DD-r²SCAN": 10.15, "HISS": 9.45, "r²SCAN": 7.15}, "level_above_valence_band_eV": {"HSE06": 6.44, "DD-r²SCAN": 7.67, "HISS": 7.28, "r²SCAN": 5.63}, "distance_between_the_minima_u½Å": {"HSE06": 3.87, "DD-r²SCAN": 4.28, "HISS": 4.24, "r²SCAN": 3.59}, "longest_move_of_an_atom_Å": {"HSE06": 0.33, "DD-r²SCAN": 0.38, "HISS": 0.38, "r²SCAN": 0.32}, "part_of_each_relaxation_energy_from_ions_beyond_the_cell_eV": 0.39, "states": [{"charge": -1, "net_spin_μB": 1, "structure_in_HSE06": "One Ru lies between the sites, with 4 O at 2.01 to 2.52 Å and 4 Al at 2.19 to 2.49 Å. Of the host's other atoms, these have drawn apart: Al–O from 1.97 to 2.93 Å.", "relaxation_energy_eV": {"HSE06": 1.67, "DD-r²SCAN": 1.81, "HISS": 1.82, "r²SCAN": 1.59}, "phonon_energy_meV": {"HSE06": 28, "DD-r²SCAN": 28, "HISS": 28, "r²SCAN": 29}, "Huang_Rhys_factor": {"HSE06": 49.0, "DD-r²SCAN": 53.0, "HISS": 54.0, "r²SCAN": 46.0}}, {"charge": -2, "net_spin_μB": 0, "structure_in_HSE06": "One Ru lies 0.94 Å from a 4-fold site of O, with 4 O at 2.02 to 2.61 Å and 5 Al at 2.18 to 2.62 Å. One O lies between the sites, with 4 Al at 1.80 to 2.32 Å, 1 Ru at 2.02 Å and 2 O at 2.21 to 2.28 Å. Those two atoms are 2.02 Å apart.", "relaxation_energy_eV": {"HSE06": 1.74, "DD-r²SCAN": 1.92, "HISS": 1.91, "r²SCAN": 1.69}, "phonon_energy_meV": {"HSE06": 36, "DD-r²SCAN": 37, "HISS": 37, "r²SCAN": 37}, "Huang_Rhys_factor": {"HSE06": 41.0, "DD-r²SCAN": 45.0, "HISS": 45.0, "r²SCAN": 39.0}}], "electron_capture": {"reaction": "Ru_i(-1) + e⁻ → Ru_i(-2)", "centre": "repulsive", "energy_released_eV": {"HSE06": 1.67, "DD-r²SCAN": 2.48, "HISS": 2.17, "r²SCAN": 1.52}, "barrier_on_the_curves_eV": {"HSE06": 0.0, "DD-r²SCAN": 0.07, "HISS": 0.01, "r²SCAN": 0.01}, "Marcus's_barrier_eV": {"HSE06": 0.0, "DD-r²SCAN": 0.05, "HISS": 0.01, "r²SCAN": 0.0}, "emitted_light_eV": {"DD-r²SCAN": 0.56, "HISS": 0.26}, "absorbed_light_that_frees_the_carrier_eV": {"HSE06": 3.34, "DD-r²SCAN": 4.29, "HISS": 3.99, "r²SCAN": 3.12}, "direct_multiphonon_cross_section_at_300_K_cm²": {"HSE06": 2.8e-16, "DD-r²SCAN": 6.6e-17, "HISS": 2.4e-16, "r²SCAN": 2.1e-16}, "its_range_among_the_hybrids_in_decades": 0.6, "in_HSE06": {"coupling_eV_per_u½Å": 0.04, "coupling_taken_at": "Ru_i(-2)", "Sommerfeld_factor_at_300_K": 0.011, "coefficient_at_300_K_cm³_per_s": 5.3e-09, "cross_section_cm²": {"150 K": 8.5e-17, "450 K": 4.4e-16}, "its_activation_energy_near_300_K_eV": 0.03}}, "hole_capture": {"reaction": "Ru_i(-2) + h⁺ → Ru_i(-1)", "centre": "attractive", "energy_released_eV": {"HSE06": 6.44, "DD-r²SCAN": 7.67, "HISS": 7.28, "r²SCAN": 5.63}, "barrier_rests_on_an_extended_curve_in": "HSE06, DD-r²SCAN, HISS and r²SCAN", "barrier_on_the_curves_eV": {"HSE06": "over 2.5", "DD-r²SCAN": "over 2.5", "HISS": "over 2.5", "r²SCAN": "over 2.5"}, "Marcus's_barrier_eV": {"HSE06": "over 2.5", "DD-r²SCAN": "over 2.5", "HISS": "over 2.5", "r²SCAN": 2.42}, "emitted_light_eV": {"HSE06": 4.77, "DD-r²SCAN": 5.86, "HISS": 5.45, "r²SCAN": 4.03}, "its_width_at_0_K_eV": {"HSE06": 0.62, "DD-r²SCAN": 0.63, "HISS": 0.64, "r²SCAN": 0.63}, "absorbed_light_that_frees_the_carrier_eV": {"DD-r²SCAN": 9.59, "HISS": 9.18}, "doubts_on_the_cross_section": "In HSE06 the capture releases over three times its relaxation energy, where one vibration gives far too little, and other routes usually take over. An attractive centre often captures much faster through its hydrogen-like states.", "direct_multiphonon_cross_section_at_300_K_cm²": {"HSE06": "under 1e-24", "DD-r²SCAN": "under 1e-24", "HISS": "under 1e-24", "r²SCAN": "under 1e-24"}, "in_HSE06": {"coupling_eV_per_u½Å": 0.014, "coupling_taken_at": "Ru_i(-1)", "Sommerfeld_factor_at_300_K": 31.0}}, "agreement_between_methods": {"the_level_lies": {"in the gap's upper half": "HSE06, DD-r²SCAN, HISS and r²SCAN"}, "the_lower_barrier_on_the_curves_is": {"the electron's": "HSE06, DD-r²SCAN, HISS and r²SCAN"}, "the_electron's_capture_is": {"not inverted": "HSE06 and r²SCAN", "inverted": "DD-r²SCAN and HISS"}, "the_hole's_capture_is": {"inverted": "HSE06, DD-r²SCAN, HISS and r²SCAN"}, "range_of_λ_among_the_hybrids_as_percent_of_its_mean": 9}, "atoms_in_HSE06": {"orbital_that_takes_the_carrier": "By Löwdin's projections at x = 0.5 and one k-point, which can make like atoms differ, it has 62% on Ru1 (mostly d), 7% on O3 (mostly p), 6% on O4 (mostly p) and 5% on Al4 (mostly p), and 1% on the half of the atoms that is furthest from the defect.", "bonds_and_near_distances_that_change_most_Å_from_-1_to_-2": ["Al5–O1 2.356 → 1.840", "Al2–O1 2.014 → 2.316", "Al5–O7 2.078 → 2.380", "Al5–O6 2.084 → 2.373", "Al4–O1 1.865 → 2.044", "Al4–O5 1.893 → 2.060"], "columns": "atom | place at x = 0, in Å from the defect's middle | move to x = 1, in Å | moments at x = 0 and 1, in μB | Bader charges likewise", "nearest_atoms": ["Ru1 | 0.00 0.00 0.00 | 0.00 -0.14 -0.15 | 0.69 0.00 | -0.88 -1.51", "O1 | -0.02 -1.10 -1.68 | -0.20 -0.26 -0.07 | 0.02 0.00 | -1.58 -1.60", "O2 | 1.01 1.00 1.48 | -0.04 -0.05 -0.10 | 0.01 0.00 | -1.65 -1.67", "Al1 | 1.86 -1.00 0.56 | 0.01 0.00 -0.02 | 0.01 0.00 | 2.48 2.48", "O3 | -1.51 -0.70 1.51 | -0.04 -0.02 0.04 | 0.07 0.00 | -1.65 -1.69", "Al2 | -0.75 0.75 -1.98 | 0.04 0.14 0.03 | 0.03 0.00 | 2.54 2.52", "Al3 | -0.65 -2.16 -0.28 | -0.08 -0.10 0.00 | 0.00 0.00 | 2.51 2.50", "O4 | 2.51 0.63 -0.97 | 0.16 0.07 0.03 | 0.06 0.00 | -1.72 -1.74", "Al4 | 1.71 -0.65 -2.22 | -0.07 0.12 0.21 | 0.02 0.00 | 2.58 2.54", "Al5 | -0.59 -1.96 -3.80 | 0.06 0.10 0.30 | 0.00 0.00 | 2.59 2.59", "O5 | 3.40 -0.55 -3.07 | 0.01 0.03 0.02 | 0.00 0.00 | -1.72 -1.72", "O6 | -2.09 -2.03 -5.24 | -0.03 0.02 -0.01 | 0.00 0.00 | -1.72 -1.72", "O7 | 0.10 -3.30 -5.23 | 0.02 -0.03 -0.02 | 0.00 0.00 | -1.72 -1.72"]}, "curves_in_HSE06": {"columns": "x | Q in u½Å | the cell's energy in eV above its own minimum, of Ru_i(-1) | of Ru_i(-2). Brackets mark a point that the curve leaves out, as one charge's electrons are changing their state there or before it, and a dash one that wasn't obtained.", "points": ["-1.13 | -4.36 | 2.630 | (5.372)", "-0.87 | -3.35 | 1.430 | 4.019", "-0.60 | -2.33 | 0.634 | 2.978", "-0.33 | -1.28 | 0.173 | 2.143", "0.00 | 0.00 | 0.000 | 1.342", "0.25 | 0.97 | 0.084 | 0.840", "0.50 | 1.94 | 0.320 | 0.425", "0.75 | 2.91 | 0.707 | 0.123", "1.00 | 3.87 | 1.276 | 0.000", "1.28 | 4.95 | (2.149) | 0.216", "1.45 | 5.62 | – | 0.640", "1.63 | 6.33 | – | 1.447", "1.80 | 6.99 | – | 2.652"]}, "repeats": {"HSE06_in_80_sites_at_one_k_point": {"level_above_valence_band_eV": 6.58, "distance_u½Å": 3.81, "relaxation_energies_eV": [1.68, 1.74], "barriers_eV": {"electron": 0.01, "hole": "over 2.5"}, "sum_of_that_cell's_own_two_relaxation_energies_at_those_structures_eV": {"HSE06 in our DFT code": 2.367, "HSE06 in VASP 6.6.1, at 600 eV": 2.365}}}, "host_crystal": {"primitive_cell_Å": ["-4.7596 0.0000 0.0000", "2.3798 -4.1219 0.0000", "-2.3798 1.3740 4.3321"], "supercell_matrix": [[-2, -3, -1], [0, 2, -1], [3, 0, -1]], "nearest_image_Å": 12.7, "means_over_directions_in_r²SCAN": {"optical_permittivity": 3.1, "static_permittivity": 10.1, "mean_longitudinal_optical_phonon_meV": 108}, "masses_of_one_band_and_valley_in_HSE06": {"electron": {"density_of_states": 0.38, "harmonic_mean": 0.38}, "hole": {"density_of_states": 2.1, "harmonic_mean": 0.9}}}, "notes_on_the_results": {"notes_with_values_in_HSE06_unless_they_name_another_method": ["Ru_i(-1) is never the lowest charge (a negative U), by at least 0.12 eV: 0 and -2 are equal at 6.56 eV from the valence band's edge."]}, "run_times": ["HSE06 relaxation and search for lower electronic states in our DFT code (191 atoms): 24 s on one H100.", "HSE06 relaxation and search for lower electronic states in our DFT code, 2 runs (191 atoms): 26 to 37 s each on one H200.", "HSE06 in our DFT code: both charges' relaxations, the points of both curves, and the searches for lower electronic states, 2 runs (81 to 191 atoms): 92 to 142 s each on one H200.", "HSE06 relaxation of the perfect supercell, and band edges in the primitive cell, in our DFT code, 2 runs (80 to 190 atoms): 9 to 22 s each on one H200.", "HSE06 electron–phonon couplings with the band edges in our DFT code (191 atoms): 99 s on one H200.", "DD-r²SCAN in our DFT code: both charges' relaxations, the points of both curves, and the searches for lower electronic states (191 atoms): 191 s on one H200.", "DD-r²SCAN relaxation of the perfect supercell, and band edges in the primitive cell, in our DFT code (190 atoms): 14 s on one H200.", "HISS in our DFT code: both charges' relaxations, the points of both curves, and the searches for lower electronic states (191 atoms): 254 s on one H200.", "HISS relaxation of the perfect supercell, and band edges in the primitive cell, in our DFT code (190 atoms): 28 s on one H200.", "r²SCAN in our DFT code: both charges' relaxations, the points of both curves, and the searches for lower electronic states (191 atoms): 499 s on 32 vCPUs (AMD EPYC).", "r²SCAN relaxation of the perfect supercell, and band edges in the primitive cell, in our DFT code (190 atoms): 12 s on 32 vCPUs (AMD EPYC)."]}